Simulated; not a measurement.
{"formula": "CaPtBr5", "space_group": "C2/c", "property": "Bader charges", "method": {"name": "r²SCAN+rVV10, with Bader's analysis of the density", "program": "our DFT code", "known_error": "In our tests on over 100 crystals, our DFT code's and VASP's mean charges of an element differed by 0.01 e in the median, and by about 0.3 e at most, in perchlorates, where our DFT code's match a calculation with all the electrons."}, "notes": ["A Bader charge is not an oxidation state: in a salt it's usually smaller, and in an alloy it also counts how the atoms share the space.", "Our own script averages the atoms' charges, and gives any maximum of the density on a bond between two like atoms of a non-metal or metalloid to those atoms.", "Electrons between the atoms, as in an electride, count as an atom's unless the density has a maximum there.", "The values leave out spin–orbit coupling."], "caution": "The crystal's structure or ground state is in some doubt; see the notes after the results.", "values": {"mean_charges_e": {"Ca": 1.58, "Pt": 0.52, "Br": -0.42}, "mean_basin_volumes_Å3": {"Ca": 14.7, "Pt": 17.8, "Br": 34.0}}, "structure": {"cell": {"a": 9.52, "b": 9.25, "c": 9.842, "beta": 110.17}, "sites": [["Ca", "4e", 0, 0.0598, 0.25], ["Pt", "4c", 0.25, 0.25, 0], ["Br", "4e", 0, 0.7488, 0.25], ["Br", "8f", 0.0795, 0.3208, 0.1266], ["Br", "8f", 0.2065, -0.0064, 0.0437]], "relaxed_in": "r²SCAN+rVV10", "starting_structure": "a calculated one from the Alexandria database"}, "ground_state": {"method": "r²SCAN+rVV10", "program": "our DFT code", "energy_above_hull_meV_per_atom": 44, "magnetic_order": "none"}, "notes_on_the_results": {"notes": ["The remaining notes are on the crystal's structure and ground state.", "The ground state's bands, in r²SCAN+rVV10, touch or overlap only slightly, and that functional can close a real gap."]}, "run_times": {"this_property": ["Our DFT code, r²SCAN+rVV10 single point with Bader charges (14 atoms, 240 k-points): 38 s on 16 vCPUs (Intel Xeon)."]}}